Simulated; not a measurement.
{"formula": "Y6O5F8", "space_group": "P2_1/c", "property": "spin–orbit splittings at the band edges", "method": {"name": "r²SCAN with spin–orbit coupling", "program": "dft", "known_error": "In our tests on 11 semiconductors with no atom heavier than tellurium, r²SCAN's split-off energies were typically 5% under the measured ones (in Carrier and Wei, arXiv:cond-mat/0403409), while its gaps are usually too narrow, and its spin splittings have had only one test against measurement (Sakano et al., arXiv:1205.3005)."}, "notes": ["The bands, and so the gap, were made self-consistent with spin–orbit coupling, with no atom moved.", "The crystal has an inversion, which with time reversal keeps every level twofold, so no band's spins are split.", "Coordinates of k are in the reciprocal axes of the conventional cell.", "The remaining notes are on the crystal's structure and ground state.", "The gap in r²SCAN is typically 20 to 30% too narrow, by our tests."], "values": {"r²SCAN_gap_without_the_coupling_eV": 5.79, "r²SCAN_gap_with_the_coupling_eV": 5.78, "valence_top_at": "zone-boundary point k = (0.5, 0, −0.5)", "conduction_bottom_at": "Γ", "valence_spin_splitting_meV": 0, "valence_spin_splitting_coefficient_α_eV_Å": 0, "conduction_spin_splitting_meV": 0, "conduction_spin_splitting_coefficient_α_eV_Å": 0}, "structure": {"cell": {"a": 5.43, "b": 5.533, "c": 33.085, "beta": 90.2}, "sites": [["Y", "4e", 0.2021, 0.2266, 0.4173], ["Y", "4e", 0.2076, 0.2316, 0.0824], ["Y", "4e", 0.211, 0.7156, 0.6651], ["Y", "4e", 0.2107, 0.7485, 0.5], ["Y", "4e", 0.2116, 0.7417, 0.8357], ["Y", "4e", 0.2241, 0.2088, 0.2506], ["O", "4e", 0.0134, 0.0217, 0.542], ["O", "4e", 0.0116, 0.0223, 0.9581], ["O", "4e", 0.0311, 0.508, 0.1276], ["O", "4e", 0.0233, 0.5079, 0.3747], ["O", "4e", 0.0387, 0.0119, 0.7896], ["F", "4e", 0.047, 0.0121, 0.7085], ["F", "4e", 0.3865, 0.6657, 0.7502], ["F", "4e", 0.4072, 0.1259, 0.3142], ["F", "4e", 0.407, 0.1432, 0.1851], ["F", "4e", 0.4449, 0.6084, 0.8883], ["F", "4e", 0.4597, 0.6004, 0.614], ["F", "4e", 0.48, 0.0751, 0.0375], ["F", "4e", 0.4799, 0.0769, 0.4625]], "relaxed_in": "r²SCAN", "starting_structure": "a calculated one from the Materials Project"}, "ground_state": {"method": "r²SCAN", "program": "dft", "energy_above_hull_meV_per_atom": 13, "magnetic_order": "none"}, "notes_on_the_results": {"notes": ["Without the coupling, neither edge is a threefold level that lies clear of the other bands, so no split-off energy is given."]}, "run_times": {"this_property": ["r²SCAN+SOC single point with band energies (76 atoms, 18 k-points, with a search for the band edges over many further k-points): 3.0 min on 16 vCPUs (Intel Xeon)."]}}